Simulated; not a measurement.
{"material": "Mn₅Ge₃ on In₂AsP(001)", "family": "semiconductors under one contact", "design": {"semiconductor": "In2AsP", "face": "(001)", "contact": "Mn5Ge3"}, "method": "Our DFT code. The contact is strained by up to 7% to fit the semiconductor's face, in up to eight orientations. For each, the learned potential PET-MAD searches where the two crystals end and how their outer atoms lie. Cells are ranked by its interface energy plus its energy for straining 1 nm of the contact. The lowest four, of those within 0.4 J/m² of the lowest, are relaxed in r²SCAN with PAW at 480 eV. Each alternates semiconductor and contact, with no vacuum and two interfaces, which are searched separately. Unless the face is polar, its barrier is the mean of the two. The electrostatic potential in the semiconductor's middle places the bulk's HSE06 band edges against r²SCAN's Fermi level, and the result is the mean over the cells. A cell's k-mesh is shifted to leave out the zone's centre and its other high-symmetry points, so that r²SCAN's narrow gap holds the Fermi level back less. VASP supplied the edges' small steps from the k-mesh to the true extrema, and the valence edge's rise by spin–orbit coupling.", "check_against_measurements": {"summary": "The calculated electron barriers were compared with 84 published values, for cleanly laid metals and a few silicides on 16 semiconductors, and their difference between two semiconductors under one contact was 0.42 eV off (root mean square), or 0.38 eV without two partly finished cases. Diamond, SiC, GaN and ZnO were then set aside, as their barriers had been 0.6 to 1.2 eV off in separate checks of changing the contact, and on the other eleven it was 0.30 eV off, against 0.58 eV for predicting none, with barriers that were 0.16 eV too low on average, and nearly 0.4 eV on ZnS, ZnTe and CdTe. The difference between two contacts on one III–V crystal was worse than predicting none, and so was that between two nitrides or other such compounds on Si or Ge. On Ge, counting a later comparison, six of the seven contacts that were calculated under 0.35 eV measure 0.49 to 0.60. The ordered alloys, InAs, GaSb, AlSb, AlP, BP, BAs, BeTe, CdSe, the polar faces of CdS, compound contacts on any of these but Si and Ge, hole barriers, interface energies and the effect of changing the face are unchecked.", "properties": {"electron barrier": {"bar": "missed, with an error in a change of 0.42 eV, against a bar of 0.40 and 1.50 for predicting no change, once two partly finished cases are counted", "least_change_taken_as_resolved": "0.45 eV"}}, "failed": {"a barrier's change between two contacts on one III–V crystal": "an error in a change of 0.22 eV, against a bar of 0.40 and 0.17 for predicting no change", "a barrier's change between two nitrides or other such compounds on Si or Ge": "an error in a change of 0.36 eV, against a bar of 0.40 and 0.26 for predicting no change"}}, "no_result": "2 of its 2 cells gave no result, as their electrons didn't reach self-consistency, their distances or energies were impossible, or their runs were lost.", "run_times": ["structure search with the learned potential PET-MAD, 2 runs (148 to 247 atoms): 837 to 1,543 s each on 16 vCPUs (AMD EPYC)."]}